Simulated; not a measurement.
{"formula": "MgRh3Al2", "space_group": "P4/mmm", "property": "surface energy and work function", "of": {"face": "(1 0 0)", "termination": "half a plane of MgAl2, with 3 Rh at 1.50 Å beneath it as cut"}, "method": {"name": "r²SCAN on a slab", "program": "dft", "known_error": "In our r²SCAN tests, work functions were 0.2 eV too low on average and up to 0.7 (37 faces of 16 crystals), and five elements' mean surface energies within 21% of measurement; compounds' are untested."}, "notes": ["The surface stress is rough: in our test on one face of a metal, it went from 0.8 to 1.9 N/m with the mesh and the thickness.", "The cut leaves half of one plane on each side, and a face that ends in a whole plane can have very different values.", "The cut breaks 29.3 Rh–Al (2.54 to 2.61 Å), 14.6 Mg–Rh (2.68 Å), 11.0 Al–Al (3.00 to 3.04 Å), 11.0 Rh–Rh (3.00 Å) and 3.7 Mg–Mg (3.00 Å) bonds per nm², for the two new faces together.", "The slab is bare and stoichiometric. A learned potential (PET-OMat) chose its cut and starting positions, from which r²SCAN relaxed it. A reconstruction may have been missed, and no other thickness was tried."], "structure": {"cell": {"a": 2.998, "c": 9.117}, "sites": [["Mg", "1a", 0, 0, 0], ["Rh", "1d", 0.5, 0.5, 0.5], ["Rh", "2h", 0.5, 0.5, 0.1805], ["Al", "2g", 0, 0, 0.3334]], "relaxed_in": "r²SCAN", "starting_structure": "a calculated one from the Open Quantum Materials Database", "slab": {"atoms": 60, "thickness_A": 15.0, "surface_cell": {"a": 3.0, "b": 18.23, "gamma": 90.0}}}, "values": {"surface_energy_J_per_m2": 2.49, "work_function_eV": 3.67, "tensile_surface_stress_averaged_over_directions_N_per_m": 1.2, "outer_atoms_move_out_from_slab_middle_A": {"Mg": 0.06, "Al": -0.25}}, "ground_state": {"method": "r²SCAN", "program": "dft", "energy_above_hull_meV_per_atom": 6, "magnetic_order": "none"}, "notes_on_the_results": {"notes": ["Another cut of this face gives 2.67 J/m², as the mean of its two sides.", "Another cut of this face gives 2.5 J/m².", "The remaining notes are on the crystal's structure and ground state.", "The crystal lies 6 meV per atom above another structure of this formula, one built by analogy with a form of Y₃MgAl₂, in space group P-3m1."]}, "run_times": {"this_property": ["The learned potential PET-OMat, first guess at the structure, which DFT may not use (6 atoms): 13 s on 4 vCPUs (AMD EPYC).", "The learned potential PET-OMat, screening and relaxations of candidate slabs, 3 runs (at most 112 atoms): from 23 s (1 face) to 3.1 min (14 faces) on 16 vCPUs, summing to 4.3 min.", "r²SCAN relaxation in a fixed cell, 5 runs (cell with vacuum): from 14 s (12 atoms, 169 k-points, 4 steps) to 1.7 min (60 atoms, 26 k-points, 4 steps) on 16 vCPUs (Intel Xeon), summing to 4.5 min.", "r²SCAN single point, 4 runs: from 16 s (6 atoms, 2,888 k-points) to 35 s (6 atoms, 2,622 k-points) on 4 vCPUs (Intel Xeon), summing to 1.9 min.", "r²SCAN single point, 5 runs: from 16 s (12 atoms, 1,254 k-points) to 86 s (30 atoms, 114 k-points, cell with vacuum) on 16 vCPUs (Intel Xeon), summing to 5.1 min.", "Together these used 3.9 vCPU-hours.", "These runs were for 5 cuts of its faces together."]}}